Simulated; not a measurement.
{"material": "Fe(110) on VB(111) (CrB structure)", "family": "metal films on borides", "design": {"metal": "Fe(110)", "substrate": "VB(111)"}, "interface": "Fe(110) on VB(111) (CrB structure)", "metal_structure": "bcc", "model": "A clean film on a clean face, at 0 K. It is strained to a common cell with at least six of its atoms to a layer, and never to a smaller one or a multiple of that, even where the two lattices match, so it usually meets the face at many different sites. The work of adhesion is the work to part them, or twice the metal's surface energy if that is less. The contact angle follows from it by the Young–Dupré equation.", "method": "r²SCAN+rVV10 with PAW at 450 eV, in the DFT code. The learned potential PET-MAD searched for the face's reconstruction and the film's placing, and DFT relaxed the lowest that it found, with the ceramic's lower half held and the film's outer layers rigid. There is no dipole correction. Each material's crystal and surface energy, and an insulator's band edges, were calculated once beforehand, and aren't among this design's timed runs.", "check_against_measurements": {"summary": "The work of adhesion was compared with published wetting, mostly read at second hand (Samsonov 1973, Passerone 2006 and 2007, and others). Nearly all is of liquid drops, whose works were divided by 0.78, the median ratio of the liquids' measured tensions to the calculated surface energies. On 18 pairs, changes were 1.21 J/m² off, against 1.36 for predicting none. All 18 were calculated to wet fully, though 13 were measured at over 90°, perhaps on oxidised faces. Each value is then twice the metal's surface energy, whatever the substrate. With one disputed pair, Cu on TiB₂, the method is no better than predicting no change. The height is unchecked. Those pairs are all on TiB₂, ZrB₂ and HfB₂, so the other borides are unchecked, as are films of Sb, Bi and compounds.", "properties": {"work of adhesion": {"bar": "missed, with an error in a change of 1.21 J/m² where at most 0.45 was allowed, and 55% of signs right where 80% were needed", "least_change_taken_as_resolved": "1.3 J/m²"}}}, "warnings": ["PET-MAD has no spin and distorts iron films, so this placing is little better than random. A defect left in the film can lower the work by about 0.25 J/m².", "The pair was screened for reactions by a potential with no spin, which can miss this metal's."], "work_of_adhesion_J_per_m2": 4.85, "work_to_part_J_per_m2": 4.85, "work_to_part_before_sides_relax_J_per_m2": 5.35, "work_to_part_by_PET_MAD_J_per_m2": 5.91, "given_back_as_sides_relax_J_per_m2": {"film": 0.35, "ceramic": 0.15}, "contact_angle_degrees": 45, "metal_surface_energy_J_per_m2": 2.84, "ceramic_surface_energy_mean_of_both_faces_J_per_m2": 3.82, "first_layer_above_highest_ceramic_atom_angstrom": 1.64, "first_layer_to_nearest_ceramic_atom": {"Fe–B": {"least_angstrom": 2.07, "mean_angstrom": 2.23, "film_atoms": 6, "film_atoms_near_the_least": 6, "near_means_within_angstrom": 0.35}, "Fe–V": {"least_angstrom": 2.31, "mean_angstrom": 2.48, "film_atoms": 6, "film_atoms_near_the_least": 6, "near_means_within_angstrom": 0.35}}, "in_the_top_angstrom_of_a_cell_of_the_bare_face": "2 B and 2 V", "area_angstrom2": 35.0, "film_principal_strains": [0.051, -0.0379], "angle_as_laid_between_film_shortest_in_plane_bond_and_face_shortest_repeat_degrees": 16.7, "k_mesh": [5, 4, 1], "crystals": ["VB is indexed in Cmcm, with a = 3.025 Å, b = 7.993 Å, c = 2.954 Å, as DFT relaxed it. It started from the Crystallography Open Database's entry 2107291, which PET-MAD relaxed first."], "structure_relaxed_by_PET_MAD": {"cell_angstrom": [[-3.203, 4.091, 0.0], [-5.344, -4.091, 0.0], [0.0, 0.0, 27.138]], "elements": ["B", "B", "V", "V", "V", "V", "B", "B", "B", "B", "V", "V", "V", "V", "B", "B", "B", "B", "V", "V", "V", "V", "B", "B", "B", "B", "V", "V", "V", "V", "B", "B", "B", "B", "V", "V", "V", "V", "B", "B", "Fe", "Fe", "Fe", "Fe", "Fe", "Fe", "Fe", "Fe", "Fe", "Fe", "Fe", "Fe", "Fe", "Fe", "Fe", "Fe", "Fe", "Fe", "Fe", "Fe", "Fe", "Fe", "Fe", "Fe"], "positions_angstrom": [[-3.172, 3.619, 5.5], [-4.243, -0.472, 5.5], [-5.368, -2.404, 5.672], [-4.297, 1.686, 5.672], [-2.092, 0.062, 6.098], [-6.365, 0.062, 6.098], [-2.204, 2.276, 6.079], [-3.275, -1.814, 6.079], [-3.124, 1.46, 7.49], [-4.195, -2.63, 7.49], [-3.235, 3.667, 7.68], [-4.306, -0.424, 7.68], [-6.374, -2.068, 8.067], [-5.303, 2.022, 8.067], [-2.199, 0.146, 8.267], [-6.472, 0.146, 8.267], [-7.41, -0.676, 9.541], [-3.137, -0.676, 9.541], [-3.236, 1.535, 9.714], [-4.307, -2.555, 9.714], [-5.301, -0.108, 10.132], [-1.03, -0.107, 10.138], [-6.472, -1.99, 10.305], [-5.395, 2.1, 10.304], [-2.07, 1.284, 11.6], [-6.34, 1.282, 11.587], [-7.503, -0.597, 11.77], [-3.23, -0.605, 11.765], [-5.307, -2.246, 12.187], [-4.23, 1.854, 12.208], [-5.391, -0.031, 12.336], [-1.135, -0.024, 12.358], [-6.331, -0.853, 13.607], [-2.06, -0.858, 13.633], [-2.194, 1.353, 13.866], [-6.397, 1.338, 13.829], [-3.158, 3.827, 14.196], [-4.232, -0.328, 14.17], [-5.42, -2.168, 14.408], [-4.303, 1.955, 14.464], [-8.448, -1.346, 16.227], [-9.743, 1.096, 16.043], [-10.907, -0.899, 15.678], [-12.761, -2.637, 15.969], [-9.823, -3.194, 16.206], [-14.772, -0.671, 15.67], [-6.799, -1.56, 17.827], [-8.516, 0.481, 17.855], [-10.048, -1.45, 17.872], [-11.396, -3.507, 17.788], [-11.312, 0.555, 17.715], [-12.88, -1.207, 17.714], [-8.518, -0.837, 19.619], [-10.12, 1.208, 19.619], [-11.367, -0.837, 19.619], [-12.615, -2.883, 19.619], [-9.766, -2.883, 19.619], [-14.216, -0.837, 19.619], [-7.094, -0.837, 21.638], [-8.695, 1.208, 21.638], [-9.943, -0.837, 21.638], [-11.19, -2.883, 21.638], [-11.544, 1.208, 21.638], [-12.792, -0.837, 21.638]]}, "structure_relaxed_by_DFT": {"cell_angstrom": [[-3.203, 4.091, 0.0], [-5.344, -4.091, 0.0], [0.0, 0.0, 27.138]], "elements": ["B", "B", "V", "V", "V", "V", "B", "B", "B", "B", "V", "V", "V", "V", "B", "B", "B", "B", "V", "V", "V", "V", "B", "B", "B", "B", "V", "V", "V", "V", "B", "B", "B", "B", "V", "V", "V", "V", "B", "B", "Fe", "Fe", "Fe", "Fe", "Fe", "Fe", "Fe", "Fe", "Fe", "Fe", "Fe", "Fe", "Fe", "Fe", "Fe", "Fe", "Fe", "Fe", "Fe", "Fe", "Fe", "Fe", "Fe", "Fe"], "positions_angstrom": [[-3.172, 3.619, 5.5], [-4.243, -0.472, 5.5], [-5.368, -2.404, 5.672], [-4.297, 1.686, 5.672], [-2.092, 0.062, 6.098], [-6.365, 0.062, 6.098], [-2.204, 2.276, 6.079], [-3.275, -1.814, 6.079], [-3.124, 1.46, 7.49], [-4.195, -2.63, 7.49], [-3.235, 3.667, 7.68], [-4.306, -0.424, 7.68], [-6.374, -2.068, 8.067], [-5.303, 2.022, 8.067], [-2.199, 0.146, 8.267], [-6.472, 0.146, 8.267], [-7.41, -0.676, 9.541], [-3.137, -0.676, 9.541], [-3.236, 1.535, 9.714], [-4.307, -2.555, 9.714], [-5.3, -0.105, 10.122], [-1.028, -0.103, 10.13], [-6.473, -1.986, 10.303], [-5.399, 2.103, 10.304], [-2.072, 1.288, 11.592], [-6.34, 1.282, 11.583], [-7.506, -0.595, 11.762], [-3.23, -0.603, 11.76], [-5.305, -2.241, 12.174], [-4.233, 1.863, 12.186], [-5.401, -0.035, 12.323], [-1.148, -0.016, 12.344], [-6.311, -0.864, 13.645], [-2.057, -0.843, 13.67], [-2.185, 1.371, 13.828], [-6.395, 1.337, 13.794], [-3.139, 3.839, 14.149], [-4.212, -0.299, 14.113], [-5.378, -2.203, 14.406], [-4.305, 1.97, 14.433], [-8.485, -1.225, 16.246], [-9.9, 0.989, 16.184], [-11.1, -1.003, 15.897], [-12.745, -2.8, 16.13], [-9.774, -3.222, 16.185], [-14.668, -0.773, 15.813], [-7.041, -1.058, 18.158], [-8.659, 0.957, 18.2], [-9.948, -1.071, 18.154], [-11.221, -3.08, 18.122], [-11.493, 0.969, 18.149], [-12.804, -1.021, 18.036], [-8.498, -1.061, 20.151], [-10.099, 0.984, 20.151], [-11.347, -1.061, 20.151], [-12.594, -3.106, 20.151], [-9.745, -3.106, 20.151], [-14.196, -1.061, 20.151], [-7.073, -1.061, 22.169], [-8.675, 0.984, 22.169], [-9.922, -1.061, 22.169], [-11.17, -3.106, 22.169], [-11.524, 0.984, 22.169], [-12.771, -1.061, 22.169]]}, "run_times": ["search of a film's placings with PET-MAD (64 atoms): 71 s on 16 vCPUs (AMD EPYC).", "r²SCAN+rVV10 relaxation of a slab, 7 runs (24 to 64 atoms): 68 to 1,588 s each on 16 vCPUs (Intel Xeon)."]}